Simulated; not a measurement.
{"formula": "TiMn2Pd8", "space_group": "C2/m", "property": "electric field gradients and quadrupole couplings", "method": {"name": "r²SCAN", "program": "our DFT code", "known_error": "In our tests on 74 crystals, none a known magnet or with a U, 83 quadrupole couplings lay typically 10% from the measured ones, but small ones can be far off, and in four salts with nearly degenerate d orbitals Fe's Mössbauer splittings were mostly 1.6 to 3 times too large."}, "notes": ["The gradients are for atoms at rest. Vzz is the tensor's principal value of largest size. A coupling is the size of eQVzz/h, for the isotope's tabulated quadrupole moment Q (Stone, IAEA, INDC(NDS)-0833, 2021). A site's number counts its element's sites in the structure's order.", "The gradients are those of the magnetic state, whose order, uneven filling of the orbitals or slight distortion can give a site a gradient or an asymmetry that the structure's symmetry forbids. Where it makes a site's atoms differ, the largest is given. An NQR line leaves out the hyperfine field of that order, which would split it.", "The remaining notes are on the crystal's structure and ground state.", "r²SCAN can give a metal moments that are too large, or that the real one lacks, and can choose the wrong order."], "caution": "Some of these results are doubtful; see the notes after them.", "structure": {"cell": {"a": 13.926, "b": 3.974, "c": 6.158, "beta": 106.27}, "sites": [["Ti", "2a", 0, 0, 0], ["Mn", "4i", 0.2757, 0, 0.3547], ["Pd", "4i", 0.0942, 0, 0.451], ["Pd", "4i", 0.1792, 0, 0.9166], ["Pd", "4i", 0.3617, 0, 0.8146], ["Pd", "4i", 0.4563, 0, 0.2712]], "relaxed_in": "r²SCAN", "starting_structure": "a calculated one from the Alexandria database"}, "values": {"sites": {"Ti": {"Vzz_1e21_V_per_m2": 0.84, "asymmetry": 0.89, "isotope": "49Ti", "quadrupole_coupling_size_MHz": 5.04, "highest_NQR_line_MHz": 0.989}, "Mn": {"Vzz_1e21_V_per_m2": -1.27, "asymmetry": 0.92, "Vzz_axis": "at 39° to its shortest bond (to Pd)", "isotope": "55Mn", "quadrupole_coupling_size_MHz": 10.2, "highest_NQR_line_MHz": 2.72}, "Pd1": {"Vzz_1e21_V_per_m2": 4.72, "asymmetry": 0.36, "isotope": "105Pd", "quadrupole_coupling_size_MHz": 75.4, "highest_NQR_line_MHz": 22.1}, "Pd2": {"Vzz_1e21_V_per_m2": 4.62, "asymmetry": 0.74, "isotope": "105Pd", "quadrupole_coupling_size_MHz": 73.7, "highest_NQR_line_MHz": 20.4}, "Pd3": {"Vzz_1e21_V_per_m2": -6.91, "asymmetry": 0.53, "isotope": "105Pd", "quadrupole_coupling_size_MHz": 110, "highest_NQR_line_MHz": 31.5}, "Pd4": {"Vzz_1e21_V_per_m2": -5.15, "asymmetry": 0.39, "isotope": "105Pd", "quadrupole_coupling_size_MHz": 82.2, "highest_NQR_line_MHz": 24.0}}}, "ground_state": {"method": "r²SCAN", "program": "our DFT code", "energy_above_hull_meV_per_atom": 42, "magnetic_order": "antiferromagnetic"}, "notes_on_the_results": {"notes": ["By Löwdin's projections, Mn's d orbitals hold 5.42 electrons, and dxy + dx²−y² − (dxz + dyz)/2 − dz² is −0.01, with z along the axis of Vzz. These counts move charge from anions to cations, so they compare only between sites with like neighbours, and to about 0.03 electron. A positive imbalance makes Vzz more positive, but uneven p orbitals, which aren't counted, often outweigh it.", "The gradient at Pd1, Pd2, Pd3 and Pd4 is what is left of large parts that cancel. In our repeats of gradients over 0.3 × 10²¹ V/m² that passed our other checks, our DFT code's and VASP's sizes differed by over a quarter at 3 of 36 sites of Pd and 12 of 55 of Pt.", "At Ti, Pd1, Pd2, Pd3 and Pd4, a coarser mesh of k-points may change the gradient by up to a quarter, or by 0.04 × 10²¹ V/m² where it is small.", "Where the asymmetry is near 1, Vzz's sign and axis say little."]}, "run_times": {"this_property": ["Our DFT code, r²SCAN single point with electric field gradients, 2 runs (22 atoms, spin-polarised): 2.6 min (300 k-points) and 4.4 min (576 k-points) on 16 vCPUs.", "Our DFT code, r²SCAN single point (22 atoms, 320 k-points, spin-polarised): 2.6 min on 16 vCPUs (AMD EPYC).", "Together these used 2.6 vCPU-hours."]}}